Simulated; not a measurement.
{"formula": "SnSe", "space_group": "Pnma", "property": "refractive index and optical absorption", "method": {"name": "r²SCAN+rVV10 by independent particles, moved to HSE06's gap, without excitons, local fields, phonons or spin–orbit coupling", "program": "dft", "known_error": "In our tests on 54 crystals with direct gaps over 1.2 eV, it missed the refractive index measured below the gap by 3% on average, while Abbe numbers were about a quarter too high, and absorption near the edge was often only half the measured."}, "notes": ["Local fields would lower the index and the absorption most for light polarised perpendicular to its layers. In our tests on four layered semiconductors, that index less the one within the layers was 0.2 to 0.6 too high, so a large birefringence may be half the real one, and a small one many times too small or of the wrong sign.", "The onsets share the error of HSE06's gap. In our tests on 150 semiconductors to which it gave 1 to 4 eV, HSE06 missed the measured gap by 0.3 eV on average, and was up to about 1 eV too narrow in ionic ones.", "Coordinates of k are in the reciprocal axes of the conventional cell."], "caution": "The crystal's structure or ground state is in some doubt; see the notes after the results.", "values": {"refractive_index_at_long_wavelengths": 3.84, "electronic_permittivity": 14.7, "refractive_index_at_589_nm": 5.1, "refractive_index_at_589_nm_by_polarisation": {"along a": 5.21, "along b": 5.38, "along c": 4.69}, "birefringence_at_long_wavelengths": 0.189, "birefringence_at_589_nm": 0.691, "abbe_number": null, "onset_of_direct_absorption_at_1_per_μm_eV": 1.41, "onset_above_band_gap_eV": 0.37, "onset_of_direct_absorption_at_10_per_μm_eV": 1.81, "direct_absorption_at_589_nm_per_μm": 32, "efficiency_of_an_ideal_solar_cell_0.5_μm_thick_by_direct_absorption_percent": 22.8}, "measured": ["Measured: electronic permittivity 16 (single crystal, along c, 295 K, far-infrared reflectance).", "Measured: electronic permittivity 18 (single crystal, along b, 295 K, far-infrared reflectance).", "Measured: refractive index 3.595 (extrapolated to infinite wavelength).", "Measured: refractive index 3.9 (orthorhombic distorted rock salt, 300 K).", "Measured: refractive index 3.8 (at 589 nm)."], "structure": {"cell": {"a": 11.528, "b": 4.121, "c": 4.577}, "sites": [["Sn", "4c", 0.1179, 0.25, 0.1162], ["Se", "4c", 0.3536, 0.25, 0.0145]], "relaxed_in": "r²SCAN+rVV10", "starting_structure": "a calculated one from the Open Quantum Materials Database"}, "ground_state": {"method": "r²SCAN+rVV10", "program": "dft", "energy_above_hull_meV_per_atom": 0, "magnetic_order": "none"}, "notes_on_the_results": {"notes": ["Every transition is moved up by 0.17 eV, which makes the least direct gap 1.30 eV, as in HSE06. The band gap in HSE06 is 1.04 eV, and without phonons nothing is absorbed between the two.", "The transition across r²SCAN+rVV10's least direct gap, at a point near k = (0, 0.32, 0), is allowed: its Kane energy 2|p|²/m is 2.36 eV, as a mean over polarisations (0.00 along a, 7.1 along b and 0.00 along c).", "Some polarisation reaches 1 per μm at 1.31 eV, and at 1.54 eV all of them do, a spread of 0.23 eV. By axis, it is first reached at 1.54 eV along a, 1.31 eV along b and 1.46 eV along c.", "Up to 8 eV, the mean ε₂, smoothed, has peaks of 21 at 2.6 eV and 20 at 3.9 eV.", "Light of 589 nm lies above the direct gap, so the index there is the real part of a complex one, which we haven't tested and which can change fast with the wavelength. The mean index doesn't rise from 656 nm to 486, where it is 5.17 and 4.66, so it has no Abbe number.", "Sunlight (AM1.5G) offers 46.0 mA/cm² above the band gap of 1.04 eV, of which a film 500 nm thick on a mirror, with no reflection at its front, absorbs 33.3 by direct transitions. With only the radiative loss of a perfect absorber with that gap, a film's efficiency would be 22.8%.", "The remaining notes are on the crystal's structure and ground state.", "The crystal's relaxation began in space group Pmc2_1 with 8 atoms in the primitive cell, and ended within 0.03 Å of the higher symmetry of space group Pnma.", "At its size, the gap in r²SCAN+rVV10 is typically 20 to 40% too narrow, by our tests, and can be under half the real one."]}, "run_times": {"this_property": ["HSE06 single point with band energies (8 atoms, 72 k-points, bands at 7 k-points): 41 s on 16 vCPUs (AMD EPYC).", "r²SCAN+rVV10 single point with independent-particle optics, 2 runs (8 atoms, 80 k-points): 21 s (1 k-point for the optics, 13 empty bands) and 3.1 min (40 empty bands) on 4 vCPUs (AMD EPYC).", "Together these used 25 vCPU-minutes."]}}